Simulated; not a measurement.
{"formula": "CsNb2PS10", "space_group": "Pc", "property": "refractive index and optical absorption", "method": {"name": "r²SCAN+rVV10 by independent particles, moved to HSE06's gap, without excitons, local fields, phonons or spin–orbit coupling", "program": "dft", "known_error": "In our tests on 54 crystals with direct gaps over 1.2 eV, it missed the refractive index measured below the gap by 3% on average, while Abbe numbers were about a quarter too high, and absorption near the edge was often only half the measured."}, "notes": ["The onsets share the error of HSE06's gap. In our tests on 150 semiconductors to which it gave 1 to 4 eV, HSE06 missed the measured gap by 0.3 eV on average, and was up to about 1 eV too narrow in ionic ones.", "Coordinates of k are in the reciprocal axes of the conventional cell.", "The remaining notes are on the crystal's structure and ground state.", "The gap in r²SCAN+rVV10 is typically 20 to 30% too narrow, by our tests."], "structure": {"cell": {"a": 14.083, "b": 7.499, "c": 13.018, "beta": 97.76}, "sites": [["Cs", "2a", 0, 0.0066, 0], ["Cs", "2a", 0.4982, 0.0241, 0.7543], ["Nb", "2a", 0.2703, 0.4319, 0.1098], ["Nb", "2a", 0.2735, 0.4435, 0.4013], ["Nb", "2a", 0.7738, 0.4403, 0.872], ["Nb", "2a", 0.7777, 0.4352, 0.1635], ["P", "2a", 0.1992, 0.0944, 0.2532], ["P", "2a", 0.7013, 0.0944, 0.0091], ["S", "2a", 0.1023, 0.0953, 0.7551], ["S", "2a", 0.1401, 0.3809, 0.9565], ["S", "2a", 0.1453, 0.3544, 0.2403], ["S", "2a", 0.1484, 0.3678, 0.5172], ["S", "2a", 0.2681, 0.0866, 0.1235], ["S", "2a", 0.2937, 0.1032, 0.388], ["S", "2a", 0.301, 0.3396, 0.7563], ["S", "2a", 0.3946, 0.3498, 1.0006], ["S", "2a", 0.3969, 0.4521, 0.2743], ["S", "2a", 0.4036, 0.3911, 0.5453], ["S", "2a", 0.6038, 0.095, 0.5091], ["S", "2a", 0.6443, 0.3918, 0.7198], ["S", "2a", 0.6493, 0.3559, 0.0016], ["S", "2a", 0.6522, 0.3561, 0.2793], ["S", "2a", 0.7689, 0.0922, 0.8783], ["S", "2a", 0.7966, 0.0971, 0.1434], ["S", "2a", 0.8058, 0.3389, 0.5229], ["S", "2a", 0.9005, 0.4512, 0.036], ["S", "2a", 0.9034, 0.3709, 0.3107], ["S", "2a", 0.9028, 0.3703, 0.7659]], "relaxed_in": "r²SCAN+rVV10", "starting_structure": "a calculated one from the Materials Project"}, "values": {"refractive_index_at_long_wavelengths": 2.42, "electronic_permittivity": 5.87, "refractive_index_at_589_nm": 2.59, "refractive_index_at_589_nm_by_polarisation": {"perpendicular to the bc plane": 2.42, "along b": 2.55, "along c": 2.78}, "birefringence_at_long_wavelengths": 0.235, "birefringence_at_589_nm": 0.354, "abbe_number": null, "onset_of_direct_absorption_at_1_per_μm_eV": 2.54, "onset_above_band_gap_eV": 0.08, "onset_of_direct_absorption_at_10_per_μm_eV": 3.24, "direct_absorption_at_589_nm_per_μm": 0, "efficiency_of_an_ideal_solar_cell_0.5_μm_thick_by_direct_absorption_percent": 10.8}, "ground_state": {"method": "r²SCAN+rVV10", "program": "dft", "energy_above_hull_meV_per_atom": 0, "magnetic_order": "none"}, "notes_on_the_results": {"notes": ["Every transition is moved up by 0.75 eV, which makes the least direct gap 2.48 eV, as in HSE06. That is also its band gap, to within 0.02 eV.", "The transition across r²SCAN+rVV10's least direct gap, at a point near k = (0.06, 0.5, 0.32), is weak: its Kane energy 2|p|²/m is 0.04 eV, as a mean over polarisations. That is summed over the 2 transitions within about 0.03 eV of the lowest. The first transition at that point whose mean Kane energy is 1 eV or more lies 0.85 eV higher.", "Some polarisation reaches 1 per μm at 2.50 eV, and at 3.13 eV all of them do, a spread of 0.63 eV. The first polarisation lies along c and the last along b, 90° apart.", "Up to 9 eV, the mean ε₂, smoothed by 0.1 eV, has peaks of 3.1 at 3.4 eV, 7.9 at 5.0 eV and 6.5 at 8.0 eV.", "The mean index rises by 0.2014 from 656 to 486 nm, for an Abbe number of 7.9, which doesn't count, since the crystal absorbs at or near those wavelengths.", "Sunlight (AM1.5G) offers 6.7 mA/cm² above the band gap of 2.46 eV, of which a film 500 nm thick on a mirror, with no reflection at its front, absorbs 5.5. With only the radiative loss of a perfect absorber with that gap, a film's efficiency would be 10.8%."]}, "run_times": {"this_property": ["HSE06 single point with band energies (56 atoms, 4 k-points, bands at 9 k-points): 79 s on 32 vCPUs (AMD EPYC).", "r²SCAN+rVV10 single point with independent-particle optics (56 atoms, 18 k-points, 488 bands, k·p interpolation between the k-points): 2.2 min on 16 vCPUs (AMD EPYC).", "r²SCAN+rVV10 single point with independent-particle optics (56 atoms, 18 k-points, 1 k-point for the optics, 135 empty bands): 5.6 min on 16 vCPUs (Intel Xeon).", "Together these used 2.8 vCPU-hours."]}}